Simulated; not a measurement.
{"formula": "SrCu2Ga2Al", "space_group": "Cmcm", "property": "plasma frequency and Fermi velocity", "method": {"name": "r²SCAN", "program": "The DFT code and BoltzTraP2 26.3.1", "known_error": "In our tests on 28 metals, its plasma frequencies missed the measured ones by 13% in the median and were mostly too high, most of all in the magnets Fe and FeSn, at 1.7 and 2.6 times the measured."}, "notes": ["BoltzTraP2 interpolated the bands from 1134 irreducible k-points. The sums over the Fermi surface are at 300 K, without spin–orbit coupling. The plasma frequency is Drude's, unscreened. All electrons are taken to have one mean free path λ, which isn't calculated. Correlations that make electrons heavier are left out."], "structure": {"cell": {"a": 10.387, "b": 8.093, "c": 5.122}, "sites": [["Sr", "4c", 0, 0.1612, 0.25], ["Cu", "8e", 0.2963, 0, 0], ["Ga", "8g", 0.1916, 0.7767, 0.25], ["Al", "4c", 0, 0.57, 0.25]], "relaxed_in": "r²SCAN", "starting_structure": "a calculated one from the Open Quantum Materials Database"}, "values": {"plasma_frequency_eV": 3.21, "rms_fermi_velocity_1e5_m_per_s": 5.84, "resistivity_times_mean_free_path_1e-16_ohm_m2": 30.5, "lowest_plasma_frequency_eV": 2.44, "highest_plasma_frequency_eV": 3.64, "resistivity_times_mean_free_path_along_best_axis_1e-16_ohm_m2": 24.6, "resistivity_times_mean_free_path_along_worst_axis_1e-16_ohm_m2": 45.2}, "ground_state": {"method": "r²SCAN", "program": "dft", "energy_above_hull_meV_per_atom": 46, "magnetic_order": "none"}, "notes_on_the_results": {"notes": ["The plasma frequency is 3.64 eV along b, 3.42 along c and 2.44 along a, with a root mean square of 3.21. On their own k-mesh, these sums have 0.21 states per eV and atom at the Fermi level.", "The resistivity times λ is 24.6 × 10⁻¹⁶ Ω m² along b, 28.1 along c and 45.2 along a, with a harmonic mean of 30.5."]}, "run_times": {"this_property": ["r²SCAN single point with band energies, 7 runs (12 atoms, 200 k-points): from 10 s (bands at 75 k-points) to 39 s (bands at 1,134 k-points) on 16 vCPUs (AMD EPYC), summing to 2.3 min.", "BoltzTraP2, band interpolation and Boltzmann transport, 4 runs (12 atoms): from 4 s (5 bands, 75 irreducible k-points) to 11 s (7 bands, 1,134 irreducible k-points) on 4 vCPUs (AMD EPYC), summing to 26 s.", "Together these used 39 vCPU-minutes."]}}